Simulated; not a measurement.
{"formula": "RuP4", "space_group": "P-1", "property": "point defect", "of": {"defect": "O on P's site", "site": ["P", "2i", 0.273, 0.4272, 0.4508]}, "method": {"name": "r²SCAN supercell at one k-point, searched from several starting structures in PBEsol, corrected for its size, and set against HSE06's band edges", "program": "VASP 6.6.1, with our DFT code for the band edges and the permittivity, and pydefect 0.10.1 for the correction"}, "notes": ["O₂ is taken as no richer than at 1000 K and 1 bar, and all else is at 0 K.", "The remaining notes are on the crystal's structure and ground state.", "The gap in r²SCAN is typically 20 to 30% too narrow, by our tests."], "caution": "Some of these results are doubtful; see the notes after them.", "structure": {"cell": {"a": 4.732, "b": 7.17, "c": 7.548, "alpha": 111.1, "beta": 90.37, "gamma": 100.52}, "sites": [["Ru", "1a", 0, 0, 0], ["Ru", "2i", 0.0587, 0.6265, 0.3291], ["P", "2i", 0.1787, 0.1616, 0.7849], ["P", "2i", 0.2059, 0.7042, 0.8759], ["P", "2i", 0.273, 0.4272, 0.4508], ["P", "2i", 0.3409, 0.914, 0.5625], ["P", "2i", 0.3912, 0.1691, 0.2316], ["P", "2i", 0.4016, 0.6317, 0.0993]], "relaxed_in": "r²SCAN", "starting_structure": "a measured one from the Crystallography Open Database"}, "values": {"host_band_gap_eV": 1.93, "stable_charges": [1, 0, -1], "transition_levels": [{"charges": "+1/0", "above_valence_band_eV": 1.07, "below_conduction_band_eV": 0.85}, {"charges": "0/-1", "above_valence_band_eV": 1.44, "below_conduction_band_eV": 0.49}], "formation_energy_with_fermi_level_at_valence_band_top_eV": {"+1": 1.28, "0": 2.35, "-1": 3.79, "-2": 6.05, "-3": 8.48}, "formation_energy_with_fermi_level_in_mid_gap_eV": 2.24, "growth_for_these_energies": {"favours_the_defect": "most", "chemical_potentials_from_elements_at_0_K_eV": {"O": -2.88, "P": -0.23}, "in_equilibrium_with": ["solid RuP₃ from the Materials Project", "solid P₂O₅ from the Materials Project"]}, "unpaired_electrons": {"+1": 0, "0": 1, "-1": 0}, "capture_of_a_carrier": {"charge_before": 0, "captures": "hole", "zero_phonon_line_eV": 1.07, "relaxation_energy_eV": 0.08, "mean_phonon_energy_meV": null, "huang_rhys_factor": null, "classical_barrier_to_nonradiative_capture_eV": null, "emission_peak_if_radiative_eV": 0.99, "emission_width_at_300_K_eV": 0.15}}, "ground_state": {"method": "r²SCAN", "program": "our DFT code", "energy_above_hull_meV_per_atom": 0, "magnetic_order": "none"}, "notes_on_the_results": {"notes": ["Charges from +1 to −3 were calculated, in a supercell of 75 atoms whose images lie 10.2 Å apart. There, at one mean-value k-point, away from Γ, VASP relaxed 20 defect structures with PBEsol, and then, with r²SCAN, the best at each charge that the defect held. A relaxation stops, often at its first step in the second functional, once it is predicted to gain under 4 meV more in the first or 8 meV in the second, and that gain is counted. One that runs out of steps may have up to 50 meV left. The size correction (after Kumagai and Oba) uses a static permittivity of 17.8 to 19.6 by axis. Of three sites it is on the one that is lowest at a charge of +1, by 0.44 and 0.47 eV in PBEsol. Its other charges were started only there, and on another site its levels may differ. Of the six sites that P has, only three were calculated.", "Aligned by the mean electrostatic potential, HSE06's valence-band top lies 0.39 eV below r²SCAN's, and its conduction-band bottom 0.21 eV above r²SCAN's, whose gap is 1.32 eV with the supercell's settings. Unless it is said below, a deep level stays put while those edges move, so its depth changes by that edge's shift.", "At a charge of +1, it has 2 P at 1.71 to 1.81 Å, where P had 2 P at 2.16 to 2.20 Å and 2 Ru at 2.32 to 2.38 Å (of which 2 Ru are now 2.52 to 2.92 Å away), and lies 0.5 Å off the site. At a charge of 0, with one unpaired electron and 51% of the atoms' spin on one Ru, it has 2 P at 1.70 to 1.79 Å, where P had 2 P at 2.16 to 2.20 Å and 2 Ru at 2.32 to 2.38 Å (of which 2 Ru are now 2.53 to 3.02 Å away), and lies 0.6 Å off the site. At a charge of −1, it has 2 P at 1.68 to 1.75 Å, where P had 2 P at 2.16 to 2.20 Å and 2 Ru at 2.32 to 2.38 Å (of which 2 Ru are now 2.60 to 3.12 Å away), and lies 0.6 Å off the site.", "At a charge of 0 the defect can capture a hole from the valence-band top, which frees 1.07 eV. The atoms then move, by 0.8 amu^½ Å in mass-weighted distance, and give 0.08 eV to phonons, so the emission peaks at 0.99 eV. They relax too little within the cell for the phonons' energy to be told from noise, but by a classical estimate the band is 0.15 eV wide at half its height at 300 K. As it came, that energy is 40 meV, for a Huang–Rhys factor of 2.0, which is only for information. The two states' parabolas cross 3.0 eV up, which is the classical barrier to capture without light. Any error in HSE06's gap passes into these energies. With so little relaxation the barrier can't be told from noise either. In our tests in GaN, this method's emission peaks were 0.15 to 0.9 eV too low.", "At a charge of −2 and −3, where it isn't stable, the last carriers may be the band's own, which only so small a cell holds near the defect. Only the nearest neighbours are listed, so longer bonds may be left out."], "on_the_method": {"known_error": "Twenty donors' levels were 0.15 eV from measured ones on average, but the seven deeper than 0.1 eV were 0.4 off and the worst 1.4; formation energies were 0.5 eV off for Schottky and Frenkel pairs, nearly all in halides, and a like calculation of neutral oxygen vacancies was 0.8 eV off."}}, "run_times": {"this_property": ["Our DFT code, r²SCAN single point (15 atoms, 45 k-points): 9 s on 4 vCPUs (AMD EPYC).", "Our DFT code, HSE06 single point with band energies (15 atoms, 72 k-points, bands at 8 k-points): 4.9 min on 16 vCPUs (AMD EPYC).", "Our DFT code, r²SCAN single point with band energies (15 atoms, 96 k-points, bands at 4 k-points): 10 s on 16 vCPUs (Intel Xeon).", "Our DFT code, r²SCAN DFPT Γ-point phonons, permittivity and Born charges with their ground state (15 atoms, 72 k-points, 240-point k-mesh for the density and further k-points of its own for the field's response): 2.2 min on 16 vCPUs (AMD EPYC).", "pydefect, finite-size charge corrections, 24 runs: 2 to 3 s each on 4 vCPUs (AMD EPYC), summing to 55 s.", "Its runs, timed or not, include those on the perfect crystal, and any on an element, but not those behind its hull of competing phases."]}}